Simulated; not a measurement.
{"material": "amorphous Sb₁₇As₁₁Se₆₁S₁₁", "family": "infrared chalcogenide glasses", "design": {"base": "Se", "second": "Sb", "second_percent": 17, "third": "S", "third_percent": 11, "fourth": "As", "fourth_percent": 11}, "nominal_atomic_percent": {"As": 11.0, "S": 11.0, "Sb": 17.0, "Se": 61.0}, "method": "One cell of this glass. A learned potential (a NEP) made a melt of about 100 atoms at 1400 K. The DFT code then cooled it on r²SCAN+rVV10's own forces, from 1200 to 300 K at 14 K/ps under 0.3 GPa, at Γ, with large-core PAW datasets, a cutoff of 300 eV, a smearing of 0.15 eV, steps of 7 fs and a loose convergence of the electrons. It then relaxed the atoms and the volume at 0 K, with its usual datasets. One cell's values scatter about the glass's. The load was chosen to bring six trial glasses near their measured densities when a learned potential cooled them. So fast a quench leaves more disorder than a real glass has, and the composition may really crystallise or unmix. The DFT code calculated the cells in r²SCAN+rVV10 at Γ, without spin. A cell counts as relaxed if no force is over 0.15 eV/Å. A learned potential proposes how the ions follow a strain or a field, and directions in which it slides are pinned. That can leave one cell's modulus a fifth too high. The moduli are Voigt's averages, an upper bound. Neighbours are counted within 0.4 Å of the sum of their covalent radii but not across four-membered rings, and their means are over the atoms. The mean bond length averages each kind of bond's median. The formation energy is from the elements' crystals, in the same build and at the same cutoff but on their own k-meshes, with no correction. The electrons' responses are plain r²SCAN's. ε∞ and the Born charges are by perturbation theory, on a shifted 2×2×2 mesh. The spectrum is the DFT code's, of independent electrons on a 2×2×2 mesh, with the empty bands raised by HSE06's shift. Tauc's line is fitted where α is 100,000 to 400,000 per cm. The index is at 1550 nm, from that spectrum alone. The index leaves out the defects' absorption, below the Tauc gap or under 0.25 eV in r²SCAN. From that cut up to the foot of the range of Tauc's fit, or to 0.2 eV above the cut if that is higher, ε₂ is capped by a curve of Tauc's form, (1 − cut/E)², which is scaled to meet the spectrum there, so that ε₂ falls to zero with no step. That shape is a choice. The cut, and the share of ε₂ that the cap keeps, are the whole glass's. A nearly gapless cell's index can be a fifth from the others'. In plain r²SCAN this cell's gap is 1.26 eV at Γ, but 1.06 eV on the spectrum's mesh, so a gap at Γ overstates its band gap.", "check_against_measurements": "None of these values has been checked against measurements.", "atoms_in_the_cell": {"As": 11, "S": 11, "Sb": 17, "Se": 61}, "density_g_per_cm3": 4.488, "youngs_modulus_gpa": null, "mean_coordination": 2.3, "mean_bond_length_angstrom": 2.47, "formation_energy_ev_per_atom": -0.059, "static_dielectric_constant": 12.92, "refractive_index": 2.831, "tauc_gap_ev": 1.47, "bulk_modulus_gpa": null, "shear_modulus_gpa": null, "electronic_dielectric_constant": 8.183, "hse06_gap_between_levels_at_gamma_ev": 1.755, "failures": [], "structure_relaxed_by_dft": {"cubic_cell_side_angstrom": 14.396, "positions_angstrom": {"As": [[13.19, 6.786, 0.412], [11.595, 10.532, 5.707], [4.399, 1.265, 12.998], [8.045, 7.542, 6.639], [4.304, 13.148, 6.224], [4.592, 6.421, 7.268], [0.584, 3.957, 13.33], [9.383, 0.271, 8.134], [11.451, 10.49, 9.943], [2.694, 8.326, 9.547], [11.743, 9.752, 13.349]], "S": [[10.64, 9.038, 11.504], [2.79, 11.891, 2.424], [11.437, 1.233, 8.361], [7.923, 11.254, 2.322], [13.587, 8.433, 13.316], [11.066, 4.431, 3.392], [1.042, 6.478, 0.739], [4.739, 2.894, 11.382], [13.194, 11.857, 4.787], [4.737, 10.944, 6.796], [12.47, 9.042, 8.576]], "Sb": [[8.078, 3.693, 12.434], [0.64, 0.413, 2.77], [5.016, 14.14, 9.822], [7.183, 13.159, 14.349], [5.419, 8.323, 12.45], [7.01, 5.584, 1.243], [13.909, 3.69, 4.913], [12.232, 13.11, 12.722], [6.552, 1.888, 6.225], [2.332, 9.981, 0.881], [12.306, 2.394, 1.06], [10.368, 10.76, 2.048], [10.062, 4.139, 5.693], [8.189, 11.58, 10.426], [6.612, 9.321, 1.439], [0.31, 6.233, 7.851], [12.598, 14.101, 5.678]], "Se": [[3.539, 13.459, 1.016], [0.271, 9.549, 2.451], [9.262, 14.323, 1.132], [10.976, 9.065, 3.898], [14.157, 7.927, 5.936], [1.798, 9.11, 6.203], [13.595, 7.589, 9.842], [5.263, 10.526, 13.952], [5.618, 11.649, 10.33], [5.195, 0.019, 2.377], [3.044, 13.912, 8.128], [2.861, 8.296, 11.972], [13.49, 0.783, 11.621], [7.96, 0.531, 4.543], [0.581, 2.936, 2.185], [10.25, 1.334, 13.908], [4.718, 9.372, 3.286], [12.828, 5.759, 3.697], [3.914, 3.404, 1.647], [4.201, 1.865, 3.451], [12.792, 4.91, 13.241], [10.251, 6.617, 6.557], [10.289, 3.459, 11.134], [9.204, 13.991, 10.442], [6.49, 13.732, 7.016], [13.378, 11.39, 11.097], [6.662, 0.528, 12.461], [9.817, 12.174, 5.61], [1.4, 11.062, 7.385], [10.189, 5.226, 9.478], [8.488, 10.785, 6.984], [3.318, 3.463, 6.263], [14.043, 12.591, 0.231], [2.229, 10.652, 9.626], [12.708, 13.808, 8.285], [6.829, 5.524, 7.171], [5.481, 7.225, 4.008], [12.955, 4.408, 7.38], [1.845, 4.904, 5.115], [8.716, 6.714, 10.468], [10.229, 8.658, 0.52], [8.57, 2.309, 3.036], [7.716, 4.056, 4.462], [8.21, 2.379, 8.212], [1.276, 4.068, 11.035], [3.448, 4.595, 11.865], [6.482, 10.462, 5.598], [14.339, 1.547, 13.691], [6.012, 3.256, 0.588], [1.133, 7.364, 2.767], [3.097, 14.217, 11.617], [8.972, 5.579, 13.998], [8.759, 11.629, 12.972], [1.386, 11.537, 13.411], [4.923, 6.798, 0.087], [0.667, 0.513, 5.407], [5.072, 8.056, 8.973], [3.691, 4.433, 8.378], [7.795, 7.595, 4.194], [6.85, 5.303, 10.767], [12.426, 0.145, 2.396]]}}, "notes_on_the_results": {"why_null": "Values of youngs_modulus_gpa, bulk_modulus_gpa and shear_modulus_gpa that aren't known to be sound are left out."}, "run_times": ["melt and quench on a learned NEP in LAMMPS, and an anneal on PET-MAD-S 1.6, of which only 4 hot melts are used here, 6 runs (100 atoms): 924 to 1,544 s each on 4 vCPUs (AMD EPYC).", "r²SCAN+rVV10 dynamics in the DFT code, for one of a quench's four stages, 16 runs (100 atoms): 239 to 354 s each on one H100.", "r²SCAN+rVV10 relaxation, 4 runs (100 atoms): 127 to 510 s each on 8 vCPUs (Intel Xeon).", "r²SCAN optical spectrum and HSE06 levels in the DFT code, 4 runs (100 atoms): 151 to 592 s each on 16 vCPUs (Intel Xeon).", "r²SCAN+rVV10 elastic constants in the DFT code, with the ions' moves proposed by the learned potential PET-MAD-S 1.6, 4 runs (100 atoms): 202 to 430 s each on 16 vCPUs (AMD EPYC, Intel Xeon).", "r²SCAN response to a field in the DFT code, 4 runs (100 atoms): 21 to 27 s each on one H100.", "r²SCAN+rVV10 force constants in the DFT code, along moves proposed by the learned potential PET-MAD-S 1.6, 4 runs (100 atoms): 184 to 397 s each on 16 vCPUs (AMD EPYC, Intel Xeon)."]}